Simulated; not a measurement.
{"subject": "A step of wet etching: the Ge–Si bond of GeH₃–SiH₃, attacked in water by water, helped by H₃PO₄, with 3 further water molecules", "context": "The cluster is a free molecule that stands for one site of SiGe, with no lattice to hold it. The etchant is met in hot phosphoric acid. Clusters and etchants are crossed systematically, so this needn't be a workable etch, and one step's rate isn't a film's etch rate.", "cluster_smiles": "[GeH3:1][SiH3:2]", "etchant_smiles": "[OH2:3].OP(O)(O)=O", "numbered_atoms": "1 is the centre, 2 leaves it, and 3 or an atom like it attacks. Protons on N, O, S and halogens are free to move, so the names are of the starting forms.", "total_charge": 0, "method": {"search": "A learned potential (OrbMol-v2), with a correction for the solvent that we fitted to DFT, searched at random for the complexes, intermediates and saddles, with protons passing directly or by way of the other molecules. It kept only paths on which the named etchant breaks the named bond, though a water may bind the centre too, and which leave the cluster's other bonds whole. So an attack by another of the molecules, on another bond or on a capping group may be faster. Most of that search ran on a quicker network that we taught to copy the potential, which then refined the lowest. All structures are closed shells, so no path by way of radicals, or of the solid's own electrons and holes, was searched.", "structures_and_vibrations": "B3LYP-D4 in PySCF, in a C-PCM continuum of water with SMD's radii (but at least 2 Å for metals), then converged the lowest candidates, followed each saddle downhill to both its ends by relaxations in short steps, and gave the vibrations, by differences of its forces. Its basis is def2-SVP on H to F, and def2-TZVP on heavier atoms without the main groups' f functions, with diffuse functions on N, chalcogens and halogens. Every structure, vibration and energy here is from DFT or beyond. ", "energies": "Final energies are single points by PySCF, in the def2-TZVPD basis with density fitting, in SMD's continuum of water at 25 °C, with SMD18's radii for Br and I and at least 2 Å for each metal. Elements past Kr have def2's scalar-relativistic core potentials, and there is no other relativity, no spin–orbit coupling and no counterpoise correction. The second continuum is C-PCM, with 1.2 times the van der Waals radii (1.32 Å for H, and at least 2.4 Å for metals) and no surface tensions. The values in a vacuum are on the same structures. There most ions with two or more negative charges don't bind their last electrons, which only the basis holds in. CCSD(T) is a composite estimate of its basis limit in a vacuum, with ωB97M-V's solvation energy added: Hartree–Fock in quadruple zeta, MP2's correlation extrapolated from triple and quadruple zeta (both by PySCF), and Psi4's DLPNO-CCSD(T) less its local MP2 in triple zeta, with its normal cut-offs, but for a tight one on pairs and looser ones on triples. The bases are jun-cc-pV(n+d)Z for H, B to F and Al to Cl, cc-pwCVnZ for the d block, and aug-cc-pwCVnZ less its highest diffuse shell for the heavier p block, with core potentials from Cu on. The d block's outer cores and the heavier p block's d shells are correlated, and other cores are frozen. On 14 small reactions of ours, the local approximation was 0.014 eV (0.6% of their mean size) from canonical CCSD(T) on average, and at most 0.04 eV (3%), and bound every complex a little too weakly.", "charges_and_bond_orders": "Charges, Wiberg's bond orders (both in intrinsic atomic orbitals) and frontier levels are ωB97M-V's in SMD. Atoms are numbered by their lines in that point's own structure, and angles are in degrees.", "free_energies": "A free energy adds to each method's energy the zero-point and thermal terms of a rigid rotor and harmonic oscillator, with Grimme's free-rotor entropy for soft modes, at 1 mol/L. Each state is the lowest arrangement that was found for it, with no symmetry number or entropy of conformers, so values are for one bond. Changes of conformer and of hydrogen bonds, the moves of protons away from an intermediate's centre or within the reactants' and products' complexes, and a metal's uptake of water are all taken to be fast.", "barriers_and_rates": "The barrier is the largest rise in free energy along the path, from the separate reactants, their complex, or any intermediate that is reached before that rise's top. B3LYP-D4, with estimated thermal terms, judges which minima off the path are so reached. But where such a minimum seemed deep enough to raise the barrier, and its way in lay within about 30 kJ/mol of that top, ωB97M-V at 25 °C settles it for all methods. Every method's barrier is along the path that is lowest by ωB97M-V, which needn't be its own lowest. Rates are Eyring's, with no tunnelling or recrossing. The continuum is that of pure water at 25 °C at every temperature, which is a rough stand-in for a hot or concentrated bath, and its own entropy is counted in the energy. Bringing molecules together costs a gas's entropy here, so a barrier from the separate reactants probably grows too fast with temperature, by roughly 15 kJ/mol in 100 K, and these rates give no reliable activation energy."}, "known_errors": "These calculations missed their check against measurements, in every method. On 31 measured rates of molecules in water, ωB97M-V's barriers are 13 kJ/mol (17%) off on average, which is over a hundredfold in rate. It orders 49 of 53 clearly different pairs of molecules' rates rightly, but its differences are about as far off as the measured ones are large. Against 19 etch rates of Si, Ge and their compounds, each taken as one site's barrier, it's 27 kJ/mol (30%) off, and orders only 16 of 21 clear pairs rightly, so it doesn't predict selectivities. Its 22 activation energies are 30 kJ/mol (51%) too low on average. No molecule tested an oxidation, fluoride's attack on Si, or any bond of Si or Ge but Si–O, and nothing tested HfO₂, ZrO₂, a low-k film or any III–V compound but AlN. For bonds of Ge, ωB97M-V rightly makes SiGe slower than Si in TMAH, but with a barrier 40 kJ/mol (46%) too high. That of Ge in H₂O₂ is 57 (83%) too high, which wrongly makes it slower than Si there, though it really etches far faster. Water's own path also runs in such a bath, so a barrier above water's doesn't mean that this etchant slows the step. In our own tests, three new searches in place of the one, with an earlier and less thorough way of following them up, moved 102 barriers by 4 kJ/mol (6%) on average, 13 of them by over 10, and by at most 26. Converging and vibrating the structures again in a triple-zeta basis on every atom moved 21 smaller cases' barriers by 1.2 kJ/mol (1.4%) on average, and by at most 4. The forces leave out the grid's response. Adding it, on a finer grid, moved 34 structures' free energies by 0.3 kJ/mol on average (0.4% of a typical barrier), and by at most 3.", "separate_reactants": {"about": "The zero of every level is the cluster alone at 1 mol/L, and the etchant together with its waters at 1 mol/L, each in the continuum.", "cluster": {"centre": "Ge2", "centre's_charge": 0.23, "centre's_neighbours": [{"atoms": "Ge2–Si1", "group": "SiH₃, which leaves", "length_ang": 2.39, "bond_order": 1.01, "charge": 0.43}, {"atoms": "Ge2–H6", "group": "H", "length_ang": 1.542, "bond_order": 0.97, "charge": -0.09, "angle_from_the_leaving_atom": 111}, {"atoms": "Ge2–H7", "group": "H", "length_ang": 1.542, "bond_order": 0.97, "charge": -0.09, "angle_from_the_leaving_atom": 111}, {"atoms": "Ge2–H8", "group": "H", "length_ang": 1.542, "bond_order": 0.97, "charge": -0.09, "angle_from_the_leaving_atom": 111}], "highest_filled_eV": -10.049, "lowest_empty_eV": 1.314}, "etchant_with_its_waters": {"molecules": "H₃PO₄ + 4 H₂O", "highest_filled_eV": -11.133}}, "mechanism": "direct: no adduct of the new group was found to lie on the path", "lowest_path_found": [{"point": "the reactants' complex", "molecules": "H₃PO₄ + GeSiH₆ + 4 H₂O", "free_energy_at_25_C_kJ_per_mol": {"ωB97M-V": 27.9, "PBE0-D3(BJ)": 26.2, "r²SCAN-D4": 28.8, "LC-ωPBE-D3(BJ)": 25.7, "ωB97M-V in C-PCM": 39.1}, "energy_without_thermal_terms_by_ωB97M-V_kJ_per_mol": -22.8, "centre": "Ge1", "centre's_charge": 0.21, "centre's_neighbours": [{"atoms": "Ge1–Si2", "group": "SiH₃, which leaves", "length_ang": 2.388, "bond_order": 1.01, "charge": 0.43}, {"atoms": "Ge1–H12", "group": "H", "length_ang": 1.545, "bond_order": 0.97, "charge": -0.09, "angle_from_the_leaving_atom": 110}, {"atoms": "Ge1–H13", "group": "H", "length_ang": 1.539, "bond_order": 0.97, "charge": -0.09, "angle_from_the_leaving_atom": 113}, {"atoms": "Ge1–H14", "group": "H", "length_ang": 1.544, "bond_order": 0.97, "charge": -0.08, "angle_from_the_leaving_atom": 110}]}, {"point": "saddle 1", "what": "Between the two ends of its descents, Ge1–O10 forms, Ge1–Si2 breaks, H21 moves from O6 to Si2 and H25 moves from O10 to O3.", "unstable_mode_per_cm": "1306i", "that_mode_mostly_changes": ["O6–H21", "Si2–H21"], "free_energy_at_25_C_kJ_per_mol": {"ωB97M-V": 194.0, "PBE0-D3(BJ)": 185.2, "r²SCAN-D4": 179.5, "LC-ωPBE-D3(BJ)": 198.1, "ωB97M-V in C-PCM": 203.8}, "energy_without_thermal_terms_by_ωB97M-V_kJ_per_mol": 156.3, "centre": "Ge1", "centre's_charge": 0.69, "centre's_neighbours": [{"atoms": "Ge1–Si2", "group": "SiH₃, which leaves", "length_ang": 3.048, "bond_order": 0.28, "charge": 0.1}, {"atoms": "Ge1–O10", "group": "OH₂", "length_ang": 2.041, "bond_order": 0.42, "charge": -0.69, "hydrogen_bonds_accepted": 0, "angle_from_the_leaving_atom": 165}, {"atoms": "Ge1–H12", "group": "H", "length_ang": 1.517, "bond_order": 0.95, "charge": -0.07, "angle_from_the_leaving_atom": 90}, {"atoms": "Ge1–H13", "group": "H", "length_ang": 1.522, "bond_order": 0.95, "charge": -0.07, "angle_from_the_leaving_atom": 94}, {"atoms": "Ge1–H14", "group": "H", "length_ang": 1.527, "bond_order": 0.93, "charge": -0.07, "angle_from_the_leaving_atom": 72}], "other_changing_bonds": [{"atoms": "Si2–H21", "length_ang": 1.879, "bond_order": 0.46}, {"atoms": "O3–H25", "length_ang": 1.542, "bond_order": 0.18}, {"atoms": "O6–H21", "length_ang": 1.221, "bond_order": 0.4}, {"atoms": "O10–H25", "length_ang": 1.028, "bond_order": 0.65}]}, {"point": "the products' complex", "molecules": "H₃PO₄ + GeH₄O + SiH₄ + 3 H₂O", "free_energy_at_25_C_kJ_per_mol": {"ωB97M-V": 24.9, "PBE0-D3(BJ)": 36.9, "r²SCAN-D4": 31.0, "LC-ωPBE-D3(BJ)": 28.1, "ωB97M-V in C-PCM": 35.5}, "energy_without_thermal_terms_by_ωB97M-V_kJ_per_mol": -14.7, "centre": "Ge1", "centre's_charge": 0.83, "centre's_neighbours": [{"atoms": "Ge1–Si2", "group": "SiH₄, which leaves", "length_ang": 4.338, "bond_order": 0, "charge": 0.57}, {"atoms": "Ge1–O10", "group": "OH", "length_ang": 1.836, "bond_order": 0.7, "charge": -0.8, "hydrogen_bonds_accepted": 2}, {"atoms": "Ge1–H12", "group": "H", "length_ang": 1.535, "bond_order": 0.94, "charge": -0.1}, {"atoms": "Ge1–H13", "group": "H", "length_ang": 1.531, "bond_order": 0.96, "charge": -0.09}, {"atoms": "Ge1–H14", "group": "H", "length_ang": 1.536, "bond_order": 0.94, "charge": -0.1}]}], "barrier": {"at_25_C_kJ_per_mol": {"ωB97M-V": 194.0, "PBE0-D3(BJ)": 185.2, "r²SCAN-D4": 179.5, "LC-ωPBE-D3(BJ)": 198.1, "ωB97M-V in C-PCM": 203.8}, "range_over_the_methods_kJ_per_mol": 24.3, "that_range_as_percent_of_ωB97M-V's_barrier": 13, "by_ωB97M-V_it_runs": "from the separate reactants to saddle 1", "its_parts_by_ωB97M-V_kJ_per_mol": {"energy_in_a_vacuum": 164.1, "the_continuum": -7.7, "zero_point_energy": -9.7, "thermal_enthalpy": 1.6, "minus_T_times_entropy": 45.8}, "the_same_rise_by_the_structures'_B3LYP-D4_kJ_per_mol": 195.0}, "rates": [{"celsius": 25, "barrier_by_ωB97M-V_kJ_per_mol": 194.0, "log10_of_the_rate_per_second_with_1_mol_per_L_of_etchant": {"ωB97M-V": -21.2, "PBE0-D3(BJ)": -19.6, "r²SCAN-D4": -18.7, "LC-ωPBE-D3(BJ)": -21.9, "ωB97M-V in C-PCM": -22.9}, "log10_of_the_dilute_rate_constant_from_the_separate_reactants_by_ωB97M-V_L_per_mol_s": -21.2}, {"celsius": 80, "barrier_by_ωB97M-V_kJ_per_mol": 203.2, "log10_of_the_rate_per_second_with_1_mol_per_L_of_etchant": {"ωB97M-V": -17.2, "PBE0-D3(BJ)": -15.9, "r²SCAN-D4": -15.0, "LC-ωPBE-D3(BJ)": -17.8, "ωB97M-V in C-PCM": -18.6}}, {"celsius": 160, "barrier_by_ωB97M-V_kJ_per_mol": 216.5, "log10_of_the_rate_per_second_with_1_mol_per_L_of_etchant": {"ωB97M-V": -13.2, "PBE0-D3(BJ)": -12.1, "r²SCAN-D4": -11.4, "LC-ωPBE-D3(BJ)": -13.7, "ωB97M-V in C-PCM": -14.3}}], "net_reaction": {"about": "That bond's reaction with the neutral reagent, between separate molecules in the continuum with no explicit water, each at 1 mol/L but for water, which is pure. Against eight measured equilibria, ωB97M-V's net reactions are 28 kJ/mol (109%) too favourable for the four in which HF replaces a borate's OH, and 6 (47%) off on average for the rest.", "smiles": "O + [SiH3][GeH3] >> [OH][GeH3] + [SiH4]", "free_energy_at_25_C_kJ_per_mol": {"ωB97M-V": -11.3, "PBE0-D3(BJ)": 3.7, "r²SCAN-D4": -5.9, "LC-ωPBE-D3(BJ)": -3.1, "CCSD(T)": -4.5, "ωB97M-V in C-PCM": -10.2}, "energy_without_thermal_terms_by_ωB97M-V_kJ_per_mol": 4.8}, "other_saddles_or_held_points": {"about": "These are the structures' own B3LYP-D4 energies, with no thermal terms, above the reactants' complex. None is on the paths above.", "list": [{"between": ["the products' complex", "an intermediate with the bond broken and a new group on the centre"], "is_a_saddle": true, "energy_kJ_per_mol": 176.8, "changing_bonds_ang": ["Si–H 2.02", "O–H 1.46", "O–H 1.11", "O–H 1.05"]}, {"between": ["the products' complex", "an intermediate with the bond broken and a new group on the centre"], "is_a_saddle": true, "energy_kJ_per_mol": 177.6, "changing_bonds_ang": ["Si–H 1.99", "O–H 1.35", "O–H 1.12", "O–H 1.35", "O–H 1.10", "O–H 1.09"]}, {"between": ["the reactants' complex", "an intermediate with the bond broken and a new group on the centre"], "is_a_saddle": false, "energy_kJ_per_mol": 184.3, "changing_bonds_ang": ["Ge–Si 3.91"]}, {"between": ["the reactants' complex", "an intermediate with the bond broken and a new group on the centre"], "is_a_saddle": true, "energy_kJ_per_mol": 212.4, "changing_bonds_ang": ["Ge–Si 3.20", "Ge–O 1.95"]}]}, "starts_in_the_search": 8888, "series": ["Ge–SiH₃, with H or SiH₃ on the centre, in which what changes is the number of SiH₃ groups on the centre", "Ge–SiH₃, with H or OH on the centre, in which what changes is the number of OH groups on the centre", "Ge–SiH₃, with H or F on the centre, in which what changes is the number of F groups on the centre", "MH₃–M′H₃, in which what changes is the elements M and M′", "GeH₃–SiH₃ with each etchant"], "structures_ang": {"the separate cluster": ["Si -0.064 -1.006 -0.659", "Ge 0.063 0.990 0.649", "H -1.444 -1.201 -1.174", "H 0.865 -0.924 -1.816", "H 0.305 -2.189 0.162", "H -0.323 2.220 -0.197", "H 1.495 1.201 1.182", "H -0.896 0.911 1.854"], "the reactants' complex": ["Ge 0.016 0.262 -2.853", "Si -0.170 -1.980 -2.049", "O 2.724 2.113 2.074", "O 0.706 0.765 2.982", "P -0.133 0.054 1.864", "O -0.665 1.229 0.970", "O 0.848 -0.815 0.989", "O -1.182 -0.818 2.449", "O -3.416 -1.422 1.004", "O -2.809 0.817 -0.392", "O 2.875 0.463 -0.148", "H -1.376 0.786 -3.271", "H 0.587 1.231 -1.803", "H 0.929 0.306 -4.097", "H -0.617 -2.843 -3.176", "H -1.171 -2.084 -0.962", "H 1.140 -2.489 -1.572", "H 3.519 2.038 2.625", "H 2.922 1.603 1.255", "H 1.508 1.313 2.669", "H -1.480 1.042 0.378", "H 1.603 -0.336 0.533", "H -2.635 -1.261 1.590", "H -4.190 -1.332 1.580", "H -2.688 0.626 -1.335", "H -3.145 -0.024 0.015", "H 3.665 -0.079 -0.305", "H 2.635 0.833 -1.014"], "saddle 1": ["Ge -1.820 -0.532 0.601", "Si -1.932 -1.754 -2.189", "O -0.032 1.470 3.298", "O 1.542 -0.500 -1.887", "P 1.002 0.980 -1.941", "O -0.535 0.959 -1.956", "O 1.373 1.460 -3.421", "O 1.617 1.858 -0.900", "O 2.041 1.029 1.610", "O -1.855 -0.204 2.616", "O 2.285 -1.427 0.422", "H -0.306 -0.637 0.591", "H -2.506 0.764 0.190", "H -2.664 -1.801 0.682", "H -1.371 -3.047 -1.673", "H -1.576 -1.763 -3.650", "H -3.419 -1.958 -2.177", "H 2.874 1.416 1.920", "H -0.315 2.391 3.183", "H 1.806 -0.863 -0.972", "H -1.123 -0.101 -1.811", "H 2.324 1.606 -3.563", "H 0.734 1.349 2.675", "H 1.890 1.403 0.699", "H -1.161 0.493 2.912", "H -2.717 0.071 2.974", "H 2.227 -0.623 0.994", "H 1.617 -2.037 0.773"], "the products' complex": ["Ge -1.958 -1.525 1.304", "Si 2.154 -2.215 0.106", "O -2.698 1.426 -1.615", "O 0.082 -0.586 -1.907", "P 0.715 0.740 -2.470", "O -0.472 1.671 -2.923", "O 1.462 1.464 -1.283", "O 1.657 0.477 -3.578", "O 0.165 1.814 0.978", "O -1.433 -0.195 0.152", "O 1.706 1.045 3.058", "H -0.754 -1.846 2.199", "H -2.341 -2.673 0.366", "H -3.151 -0.977 2.102", "H 2.882 -1.926 -1.152", "H 0.930 -2.998 -0.180", "H 3.035 -3.010 1.001", "H -3.376 0.976 -2.142", "H -2.418 0.771 -0.926", "H -0.523 -0.489 -1.092", "H -1.357 1.583 -2.422", "H 0.945 1.632 -0.433", "H 0.721 1.576 1.768", "H -0.202 2.694 1.151", "H 1.797 -0.950 0.788", "H -0.921 0.533 0.590", "H 1.176 0.735 3.809", "H 2.177 0.254 2.750"]}, "run_times": ["search by a learned potential (OrbMol-v2) plus a model of solvation (28 atoms): 984 s on 32 vCPUs (Intel Xeon).", "convergence of saddles, with the descents to their ends, by B3LYP-D4 in C-PCM water, in PySCF, 5 runs (28 atoms): 647 to 2,716 s each on 8 vCPUs (AMD EPYC).", "relaxation of the lowest candidates by B3LYP-D4 in C-PCM water, in PySCF, 3 runs (20 to 28 atoms): 182 to 694 s each on 8 vCPUs (AMD EPYC).", "vibrations by B3LYP-D4 in C-PCM water, in PySCF, 3 runs (28 atoms): 774 to 1,134 s each on 32 vCPUs (AMD EPYC, Intel Xeon).", "def2-TZVPD single points in PySCF, in four functionals in SMD water, and in ωB97M-V also in C-PCM and a vacuum, 5 runs (28 atoms): 508 to 770 s each on 8 vCPUs (AMD EPYC, Intel Xeon).", "search by a learned potential (OrbMol-v2) plus a model of solvation, 4 runs (3 to 8 atoms): 10 to 20 s each on 4 vCPUs (AMD EPYC).", "relaxation of the lowest candidates by B3LYP-D4 in C-PCM water, in PySCF, 4 runs (3 to 8 atoms): 14 to 22 s each on 4 vCPUs (AMD EPYC).", "vibrations by B3LYP-D4 in C-PCM water, in PySCF, 4 runs (3 to 8 atoms): 7 to 54 s each on 4 vCPUs (AMD EPYC).", "search by a learned potential (OrbMol-v2) plus a model of solvation (20 atoms): 636 s on 16 vCPUs (Intel Xeon).", "vibrations by B3LYP-D4 in C-PCM water, in PySCF (20 atoms): 343 s on 16 vCPUs (AMD EPYC).", "def2-TZVPD single points in PySCF, in four functionals in SMD water, and in ωB97M-V also in C-PCM and a vacuum, 5 runs (3 to 20 atoms): 18 to 464 s each on 4 vCPUs (AMD EPYC, Intel Xeon)."]}